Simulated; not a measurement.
{"formula": "CuCo2Se4", "space_group": "Fd-3m", "property": "Bader charges", "method": {"name": "r²SCAN, with Bader's analysis of the density", "program": "our DFT code", "known_error": "In our tests on over 100 crystals, our DFT code's and VASP's mean charges of an element differed by 0.01 e in the median, and by about 0.3 e at most, in perchlorates, where our DFT code's match a calculation with all the electrons."}, "notes": ["A Bader charge is not an oxidation state: in a salt it's usually smaller, and in an alloy it also counts how the atoms share the space.", "Our own script averages the atoms' charges, and gives any maximum of the density on a bond between two like atoms of a non-metal or metalloid to those atoms.", "Electrons between the atoms, as in an electride, count as an atom's unless the density has a maximum there."], "values": {"mean_charges_e": {"Cu": 0.45, "Co": 0.58, "Se": -0.4}, "mean_basin_volumes_Å3": {"Cu": 14.7, "Co": 10.2, "Se": 22.0}}, "structure": {"origin_choice": 2, "cell": {"a": 9.953}, "sites": [["Cu", "8a", 0.125, 0.125, 0.125], ["Co", "16d", 0.5, 0.5, 0.5], ["Se", "32e", 0.2619, 0.2619, 0.2619]], "relaxed_in": "r²SCAN", "starting_structure": "a calculated one, made by putting other elements into a structure from the Materials Project or the Crystallography Open Database and relaxing it with the learned potential PET-OMat"}, "ground_state": {"method": "r²SCAN", "program": "our DFT code", "energy_above_hull_meV_per_atom": 0, "magnetic_order": "none"}, "run_times": {"this_property": ["Our DFT code, r²SCAN single point with Bader charges (14 atoms, 7×7×7 k-mesh): 34 s on 4 vCPUs (AMD EPYC)."]}}